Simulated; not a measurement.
{"formula": "SrGaNpO6", "space_group": "P-31c", "property": "Mössbauer parameters", "of": {"nucleus": "237Np"}, "method": {"name": "r²SCAN", "program": "dft", "known_error": "In our tests its isomer shifts missed 6 measured ones by 6 mm/s on average, of a range of 92."}, "notes": ["The parameters are for atoms at rest. They are calculated with harder PAW data than usual. Velocities are for the γ ray of 59.54 keV. The coupling is eQVzz, for the ground level's tabulated quadrupole moment Q of +3886 mb (Stone, IAEA, INDC(NDS)-0833, 2021).", "The isomer shift is against NpAl₂, from the density at the nucleus by a straight line that is fitted to the measured shifts of 6 sites. So few sites, of which only one is in a metal, make the known error itself unsure. The one of Np(VI) was missed by 16 mm/s when it was left out of the fit. We haven't compared this nucleus's calculated couplings with measured ones.", "Spin–orbit coupling is left out, which can move the gradients at and beside Np. In our tests it moved some heavy elements' by next to nothing, and Bi's in Bi₂Se₃ by over half.", "The remaining notes are on the crystal's structure and ground state.", "Where empty 5f levels set the gap, that in r²SCAN can be far narrower than a hybrid functional's, and we haven't tested it against measurement.", "With spin–orbit coupling a gap in r²SCAN is usually too narrow, so it needn't be nearer the real one than the gap without."], "values": {"sites": {"Np": {"isomer_shift_mm_per_s": -81, "quadrupole_coupling_mm_per_s": 29.69, "Vzz_1e21_V_per_m2": 15.2, "asymmetry": 0, "Vzz_axis": "along c"}}}, "structure": {"cell": {"a": 5.295, "c": 10.807}, "sites": [["Sr", "2b", 0, 0, 0], ["Ga", "2c", "1/3", "2/3", 0.25], ["Np", "2d", "2/3", "1/3", 0.25], ["O", "12i", 0.0037, 0.3722, 0.1481]], "relaxed_in": "r²SCAN", "starting_structure": "a calculated one from the Alexandria database"}, "ground_state": {"method": "r²SCAN", "program": "dft", "energy_above_hull_meV_per_atom": 146, "magnetic_order": "none"}, "run_times": {"this_property": ["r²SCAN single point with electric field gradients (18 atoms, 196 k-points, 800 eV cutoff): 73 s on 4 vCPUs (Intel Xeon)."]}}